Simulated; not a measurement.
{"formula": "C14H12N4PbS2", "space_group": "Pc", "property": "relaxed structure and formation energy", "method": {"name": "r²SCAN+rVV10", "program": "dft", "known_error": "On molecular and organic crystals with hydrogen in our tests, none with a Hubbard U, it put 14 formation energies 0.1 eV per atom below their measured enthalpies, and made volumes 5% too small, on average. Its competing phases and elements may have used one too. Put on one zero, their energies agreed within 0.13 meV per atom in nine of ten, but about one magnetic run in fifty ended in another state."}, "notes": ["The values with spin–orbit coupling rest on a further run, with no atom moved. All the others leave it out.", "The hull is built from a list of measured and predicted phases of these elements, in the same method. Most of those were relaxed by a learned potential and then loosely by DFT, which in a few left the potential's cell as it was.", "Without spin–orbit coupling, which lowers free atoms of Tl, Pb, Bi and Po, the cohesive energy is too high.", "The formation energy leaves out zero-point energy, which matters with so much hydrogen.", "An organic compound can lie far above the hull and still keep, since its bonds change only over high barriers.", "The groups are judged by their atoms' distances, and leave out bonds to metals.", "A label such as C1 counts that element's sites, in the structure's order.", "The formation energy is relative to fcc Pb, graphite, N₂ molecules, H₂ molecules and orthorhombic S₈.", "Our list of phases has no other structure of this formula, so none was compared.", "The gap in r²SCAN+rVV10 is typically 20 to 30% too narrow, by our tests."], "values": {"formation_energy_eV_per_atom": -0.005, "energy_above_hull_meV_per_atom": 222, "cohesive_energy_eV_per_atom": 4.99, "band_gap_eV": 3.27, "gap_is_direct": false, "least_direct_gap_eV": 3.35, "density_g_per_cm3": 2.16, "volume_Å3_per_atom": 11.81, "magnetic_order": "none", "formation_energy_with_spin_orbit_eV_per_atom": 0.004, "band_gap_with_spin_orbit_eV": 3.23, "least_direct_gap_with_spin_orbit_eV": 3.32, "covalent_groups_of_non_metals_per_formula_unit": {"C12H12N2": 1, "CNS": 2}, "dimensions_of_bonding": 1, "is_polar": true, "nearest_neighbours_Å": {"C–H": 1.08, "C–N": 1.18, "C–C": 1.38, "C–S": 1.62, "Pb–N": 2.38}, "neighbours": {"Pb": "4 N (2 at 2.38, 1 at 2.55 and 1 at 2.69 Å) and 2 S at 3.24 and 3.26 Å", "C1, C4, C11 and C14": "1 H at 1.08 to 1.09 Å, 1 N at 1.34 Å and 1 C at 1.38 to 1.39 Å (N–C–C 123°)", "C2 and C13": "1 N at 1.18 Å and 1 S at 1.62 Å (N–C–S 177 to 180°)", "C3, C6, C9 and C12": "1 H at 1.08 to 1.09 Å and 2 C at 1.38 to 1.40 Å (C–C–C 119 to 120°)", "C5 and C10": "3 C at 1.39 to 1.50 Å", "C7 and C8": "2 H at 1.09 Å (107 to 108° apart) and 2 C at 1.50 to 1.55 Å (C–C–C 110 to 112°)", "N1 and N4": "1 C at 1.18 Å and 1 Pb at 2.38 Å (C–N–Pb 137 to 155°)", "N2 and N3": "2 C at 1.34 Å (118° apart) and 1 Pb at 2.55 to 2.69 Å", "H1, H2, H3, H4, H5, H6, H7, H8, H9, H10, H11 and H12": "1 C at 1.08 to 1.09 Å", "S1 and S2": "1 C at 1.62 Å and 1 Pb at 3.24 to 3.26 Å (C–S–Pb 85 to 95°)"}, "shortest_distances_of_other_pairs_Å": {"Pb–C": 3.34}, "lowest_mixture_of_other_formulas": [{"formula": "C", "share_of_atoms": 0.409}, {"formula": "(NH4)2S", "space_group": "Fm-3m", "share_of_atoms": 0.333, "formation_energy_eV_per_atom": -0.377, "structure_is_from": "OQMD"}, {"formula": "NH3", "space_group": "P2_13", "share_of_atoms": 0.121, "formation_energy_eV_per_atom": -0.365, "structure_is_from": "the Materials Project"}, {"formula": "C3H6N6", "space_group": "P2_1/c", "share_of_atoms": 0.076, "formation_energy_eV_per_atom": -0.23}, {"formula": "PbS", "space_group": "Fm-3m", "share_of_atoms": 0.061, "formation_energy_eV_per_atom": -0.671, "structure_is_from": "the Materials Project"}], "energy_above_that_mixture_meV_per_atom": 222}, "structure": {"cell": {"a": 11.221, "b": 5.608, "c": 14.122, "beta": 118.69}, "sites": [["Pb", "2a", 0.0051, 0.0929, 0.0067], ["C", "2a", 0.1537, 0.4352, 0.7065], ["C", "2a", 0.1479, 0.4552, 0.4426], ["C", "2a", 0.2519, 0.2956, 0.787], ["C", "2a", 0.313, 0.2977, 0.2152], ["C", "2a", 0.3873, 0.3678, 0.8361], ["C", "2a", 0.4176, 0.4244, 0.2974], ["C", "2a", 0.4933, 0.2362, 0.9318], ["C", "2a", 0.4833, 0.303, 0.0341], ["C", "2a", 0.5821, -0.0185, 0.1781], ["C", "2a", 0.5963, 0.195, 0.1337], ["C", "2a", 0.692, 0.1099, 0.7695], ["C", "2a", 0.7232, 0.3051, 0.1844], ["C", "2a", 0.8199, 0.4075, 0.5075], ["C", "2a", 0.828, 0.201, 0.2748], ["N", "2a", 0.0869, 0.3638, 0.9212], ["N", "2a", 0.1826, 0.3637, 0.1709], ["N", "2a", 0.8134, 0.0029, 0.8174], ["N", "2a", 0.8556, 0.4171, 0.9824], ["H", "2a", 0.0473, 0.3865, 0.6705], ["H", "2a", 0.2218, 0.1364, 0.8138], ["H", "2a", 0.3337, 0.1341, 0.1844], ["H", "2a", 0.3845, 0.2463, 0.0237], ["H", "2a", 0.4796, 0.0435, 0.9191], ["H", "2a", 0.5212, 0.3588, 0.3325], ["H", "2a", 0.4862, 0.1142, 0.6417], ["H", "2a", 0.4875, 0.4973, 0.0418], ["H", "2a", 0.5948, 0.2801, 0.9445], ["H", "2a", 0.6841, 0.2739, 0.8068], ["H", "2a", 0.7403, 0.4724, 0.1543], ["H", "2a", 0.9269, 0.2855, 0.3155], ["S", "2a", 0.2266, 0.2026, 0.4653], ["S", "2a", 0.7708, 0.1665, 0.5415]], "relaxed_in": "r²SCAN+rVV10", "before_relaxation": {"source": "a measured one from the Crystallography Open Database", "space_group": "Pc", "cell": {"a": 11.633, "b": 5.631, "c": 14.858, "beta": 121.09}, "sites": [["Pb", "2a", 0, 0.0974, 0], ["C", "2a", 0.1446, 0.472, 0.7126], ["C", "2a", 0.153, 0.43, 0.4568], ["C", "2a", 0.2414, 0.326, 0.7927], ["C", "2a", 0.3025, 0.285, 0.2195], ["C", "2a", 0.3772, 0.385, 0.8396], ["C", "2a", 0.4045, 0.415, 0.3007], ["C", "2a", 0.4858, 0.254, 0.9337], ["C", "2a", 0.4958, 0.33, 0.0335], ["C", "2a", 0.5904, 0.013, 0.1732], ["C", "2a", 0.6074, 0.208, 0.1295], ["C", "2a", 0.6962, 0.0943, 0.7611], ["C", "2a", 0.7384, 0.3, 0.1786], ["C", "2a", 0.8182, 0.4045, 0.4954], ["C", "2a", 0.8412, 0.183, 0.2654], ["N", "2a", 0.0957, 0.3898, 0.9387], ["N", "2a", 0.1744, 0.3432, 0.1753], ["N", "2a", 0.8191, 0.006, 0.8084], ["N", "2a", 0.8494, 0.423, 0.9701], ["H", "2a", 0.0545, 0.4349, 0.6847], ["H", "2a", 0.2155, 0.1913, 0.8142], ["H", "2a", 0.3251, 0.1518, 0.1949], ["H", "2a", 0.4113, 0.2964, 0.0291], ["H", "2a", 0.4675, 0.0849, 0.924], ["H", "2a", 0.4931, 0.3659, 0.3296], ["H", "2a", 0.5051, 0.0527, 0.6434], ["H", "2a", 0.5102, 0.5, 0.0414], ["H", "2a", 0.5713, 0.2817, 0.9388], ["H", "2a", 0.6802, 0.2321, 0.7874], ["H", "2a", 0.7563, 0.4369, 0.153], ["H", "2a", 0.9285, 0.2397, 0.2947], ["S", "2a", 0.2236, 0.1774, 0.4767], ["S", "2a", 0.7739, 0.1623, 0.5289]]}}, "measured": ["Measured at an unlisted temperature: a = 11.633 Å, b = 5.631 Å, c = 14.858 Å and β = 121.09° (Niu et al., Acta Crystallographica C, 2001; COD 2011992). The relaxed volume is 6.5% smaller. In the measured cell, the relaxed fractional coordinates put every atom but H within 0.28 Å of its measured place, and every H within 0.41 Å. A measured place of H is often rough, above all where it was found with X-rays, which hardly see H and put it too near the atom that it is bonded to."], "notes_on_the_results": {"notes": ["DFT reaches this structure both by itself and after a learned potential has taken the relaxation's first steps. No distortion of lower symmetry was looked for, except any that an order of spins or orbitals brings, so the crystal may be unstable against one.", "Its volume ends 6% smaller than in the measured structure from which it began. The calculation leaves out thermal and zero-point expansion.", "The strongest bonds, judged by their lengths, form chains, and the shortest contact between those is C–H at 2.45 Å. Between atoms other than H it is Pb–S at 3.24 Å.", "No moments survive from a start with parallel spins.", "The band gap is indirect, from the zone-boundary point k = (0.5, 0.5, 0) to Γ. The least direct gap lies at the zone-boundary point k = (0.5, 0.5, 0). Here k is in the reciprocal axes of the conventional cell."]}, "run_times": {"relaxation_and_ground_state": ["The learned potential PET-MAD, first guess at the structure, which DFT may not use (66 atoms): 48 s on 4 vCPUs (AMD EPYC).", "r²SCAN+rVV10 single point, 3 runs (66 atoms, 12 k-points): from 14 s to 27 s (spin-polarised) on 16 vCPUs (AMD EPYC), summing to 66 s.", "r²SCAN+rVV10 relaxation, 4 runs (66 atoms): from 18 s (12 k-points, 2 steps) to 93 s (12 k-points, 13 steps) on 16 vCPUs (AMD EPYC), summing to 3.8 min.", "r²SCAN+rVV10 single point with band energies, 3 runs (66 atoms, 12 k-points): from 19 s (bands at 8 k-points) to 68 s (bands at 62 k-points) on 16 vCPUs (AMD EPYC), summing to 1.9 min.", "r²SCAN+rVV10+SOC single point with band energies (66 atoms, 12 k-points, bands at 13 k-points): 62 s on 16 vCPUs (AMD EPYC).", "Together these used 2.2 vCPU-hours."]}}